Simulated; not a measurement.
{"defect": "interstitial H", "place": "0.1 Å into the amorphous Al₂O₃ from interface 2, the lower (110) face of In₀.₅Ga₀.₅As under Al₂O₃", "stack": "Al₂O₃ on In₀.₅Ga₀.₅As(110)", "series": ["interstitial H in a stack of Al₂O₃ on In₀.₅Ga₀.₅As(110), by its depth at interface 2, the lower (110) face of In₀.₅Ga₀.₅As under Al₂O₃"], "model": "The clean cell has 262 atoms and is 11.8 × 12.5 Å in the plane. It repeats 18 Å of In₀.₅Ga₀.₅As and 12 Å of amorphous Al₂O₃, with no vacuum. The cell is a periodic stack of 18 Å of In₀.₅Ga₀.₅As(110), at its own r²SCAN lattice in the plane, and 12 Å of amorphous Al₂O₃, of about 3.2 g/cm³. The alloy is ordered, with In and Ga in alternate (110) planes, and Ga in the outer ones. The channel's two faces have 8 Ga–O, 4 As–Al, 2 Ga–H and 2 As–H bonds. The film has just enough oxygen to close every shell. The learned potentials NEP89 and PET-MAD melted the film and cooled it over about 110 ps, with restraints that kept the faces' chosen bonds, the layers and a small dipole, and kept it from crystallising. It was chosen from several such quenches for a clean gap and a weak field in the channel, in r²SCAN. r²SCAN made and undid 12 defects in it, to let it settle, and relaxed its atoms and its period. A real interface has many local structures, and this is only one model. Its faces' As was allowed to bond to the film's metal but not to O, which sets a large dipole. Six As and two Ga atoms there are threefold. In HSE06 the film's bands, and probably its defects' levels with them, lie 1.5 eV lower against the channel than on a cation-terminated (001) face, and the barrier for electrons is 1.2 eV in place of 2.8. Measured barriers are nearer the latter.", "method": "Plane-wave PAW DFT in our DFT code, with waves that fade out about a cutoff of 510 eV and end at 561, the one k-point (¼, ¼, ¼) and 0.01 eV of Gaussian smearing. The meta-GGA r²SCAN and the screened hybrid HSE06 each relaxed all the atoms, at a fixed lattice. The learned potential PET-MAD, which knows no charge, relaxed 78 starts near this site and proposed 32 forms. Rough neutral single points, and then the relaxed states' orbitals, suggested which charges could be stable with the Fermi level between about -1.6 and 2.1 eV on HSE06's scale below. No charge past ±4 was tried, nor past ±2 in a cell that differs from the clean one only by an O atom or an added H. r²SCAN relaxed the likeliest forms, and some that were built by rule, with the charge +1, 0 or −1. In each charge that it held, it also relaxed any new form among the lowest two that another learned potential found from those forms and 32 or more distortions. That search had two rounds, whose starts and forms are counted together, repeats included. The second had more and other distortions, and handed up to twice as many forms to r²SCAN. HSE06 relaxed the lowest of them and further starts, with the charge +1, 0 or −1. Each charge's lowest state was then solved again, in every functional, with a free spin and a search for lower electronic states. A charge counts only if it stays at the defect. Its periodic images are removed by this study's own solution of Komsa and Pasquarello's model, with a Gaussian charge and a fitted dipole between layers of calculated permittivity, lined up at the far atoms. As a check, HSE06 relaxed each state again in a cell of twice the area, without that search. A layer's band edges are calculated apart, in the same functional on a k-mesh, and lined up by the potential at its inner atoms. They are the bulk material's, and lack a thin layer's confinement, though a monolayer's are those of the lone sheet. A crystal's have r²SCAN's shift from spin–orbit coupling, which nothing else has, and a glass's lie in the tails of its bands. No energy has vibrations or temperature.", "known_errors": "Against 10 measured levels of dangling bonds at Si and SiC under SiO₂, HSE06 was 0.58 eV off on average (28% of the gap). That failed our check, as it did no better between like cases than predicting no change. On Si its +1/0 levels were on average 0.31 eV too low (28%), and its 0/−1 levels 0.13 eV too high (12%). On SiC those of a C adatom over a second-layer C, which may not be the measured centre, were 2.01 eV too high (62%). Against 46 measured levels of main-group defects in bulk crystals, placed in the middle of such stacks' channels, HSE06 gave a value for 43, and was 0.13 eV off on average (7% of the gap). That missed our marks, but beat predicting no change between like cases. Against 24 measured levels of transition metals placed likewise, HSE06 was 0.18 eV off on average (13% of the gap). That passed our check. Against 9 measured levels in insulators, which are less surely assigned, HSE06 gave a value for 7, and was 0.54 eV off on average (8% of the insulator's calculated gap), mostly too low. That missed our marks, but beat predicting no change between like cases. Against 36 measured valence offsets at insulators, HSE06 was 0.73 eV off on average (36% of their size), mostly too low. That missed our marks, but beat predicting no change between like cases. HSE06's isotropic hyperfine couplings were a median of 22% from 9 measured ones. That missed our marks, but beat predicting no change between like cases. This stack's HSE06 barrier for holes from In₀.₅Ga₀.₅As into amorphous Al₂O₃, as a mean over its interfaces, is 1.04 eV (39%) over one laboratory's measurement. This stack's HSE06 barrier for electrons from the valence edge of In₀.₅Ga₀.₅As into amorphous Al₂O₃, as a mean over its interfaces, is 1.63 eV (48%) under the median of 2 laboratories' measurements. A 4×4 k-mesh moved r²SCAN's formation energies of seven defects by up to 0.03 eV (about 1%) in a stack on Si that is 12 Å wide, and a Si vacancy's by 0.18 eV (about 5%) in one of 11 Å. The search for forms had one round unless the method says two, and it can miss a lower one, above all in a glass. After one round, a harder search put some charge over 0.1 eV lower in r²SCAN in 18 of 70 random defects, by 0.55 eV on average (19% of those formation energies) and up to 1.3. After two, a third round did so in 8 of 50 others, by 0.47 eV on average (23% of those formation energies) and up to 1.0. A state with fewer than two unpaired electrons had our DFT code's light search for lower electronic states, and its standard one lowered none of 180 such states. In 139 defects, VASP's r²SCAN levels on the same structures differed by 0.02 eV on average (0.8% of the first layer's HSE06 gap).", "notes": ["A cell of twice the area moves HSE06's energy of charge −1 by +0.18 eV, so the values aren't converged to better than that.", "The defect may have further levels in its own layer's wider gap, since a charge whose orbital lies in the bands of In₀.₅Ga₀.₅As can't be kept on it here.", "At a level outside the gap of In₀.₅Ga₀.₅As, one of the two charges would in time give its carrier to those bands. It stays at the defect here, since this thin cell's gap is wider or its own atoms hold it."], "conventions": "Edges, levels and orbitals count from each functional's own valence edge of In₀.₅Ga₀.₅As, where that layer comes nearest to the defect. A formation energy has the Fermi level there, and exchanges atoms with H₂ molecules. Atoms keep their numbers in the clean stack. The near atoms' places count from the defect's centre, with z across the layers. Each is at its periodic image nearest that, so a bond may cross the cell's edge. An IAO charge is an atom's charge in our DFT code's intrinsic atomic orbitals. A distortion includes any shift of whole layers against each other, which so small a cell can exaggerate.", "band_edges_eV": {"HSE06": {"In₀.₅Ga₀.₅As": {"valence": 0.0, "conduction": 0.52}, "amorphous Al₂O₃": {"valence": -3.28}}, "HISS": {"In₀.₅Ga₀.₅As": {"valence": 0.0, "conduction": 0.84}, "amorphous Al₂O₃": {"valence": -3.83, "conduction": 2.68}}, "TASK": {"In₀.₅Ga₀.₅As": {"valence": 0.0, "conduction": 0.83}, "amorphous Al₂O₃": {"valence": -2.86, "conduction": 3.26}}, "r²SCAN": {"In₀.₅Ga₀.₅As": {"valence": 0.0, "conduction": 0.19}, "amorphous Al₂O₃": {"valence": -2.63}}, "G₀W₀ from HSE06, in the bulk crystal, on HSE06's scale, with no like correction to the defect's levels": {"known_error": "G₀W₀'s edges aren't shown to be better than the hybrids'. It has no vertex terms or vibrations, its gap of Si is 1.41 eV, or 26% over the 1.12 measured at room temperature, and a start from r²SCAN made seven crystals' gaps 6 to 15% narrower.", "In₀.₅Ga₀.₅As": {"conduction": 0.14}}}, "lowest held charges as the Fermi level rises through the gap of In₀.₅Ga₀.₅As": {"HISS": ["+1", "−1 (with carriers in a trap beside the site)"], "TASK": ["+1", "−1 (with carriers in a trap beside the site)"], "r²SCAN": ["+1"]}, "charge_transition_levels": [{"charges": "+1/0", "eV": {"TASK": 1.44, "r²SCAN": 1.07}, "against In₀.₅Ga₀.₅As": {"over the conduction edge": ["HSE06", "HISS", "TASK", "r²SCAN"]}, "in_HSE06": {"both_charges_can_be_the_lowest": false, "mass_weighted_distortion_angstrom_root_u": 10.4, "note": "The two charges differ in their bonds, so the distortion and any relaxation energy include that rebonding, which may have a barrier.", "from the edges of In₀.₅Ga₀.₅As, eV": {"under_conduction": -0.86}, "from the edges of amorphous Al₂O₃, eV": {"over_valence": 4.66, "under_conduction": 0.78}, "at the fixed atoms of charge 0": {"vertical_level_eV": 0.85}, "eV in a cell of twice the area": 1.37}}, {"charges": "+1/−1", "calculated": "with carriers in a trap beside the site", "against In₀.₅Ga₀.₅As": {"in the gap": ["HSE06", "HISS", "TASK"], "over the conduction edge": ["r²SCAN"]}, "in_HSE06": {"both_charges_can_be_the_lowest": true, "mass_weighted_distortion_angstrom_root_u": 21.4, "that without the shift of the whole In₀.₅Ga₀.₅As against the rest": 19.3, "note": "The two charges differ in their bonds, so the distortion and any relaxation energy include that rebonding, which may have a barrier.", "from the edges of In₀.₅Ga₀.₅As, eV": {"under_conduction": 0.14}, "from the edges of amorphous Al₂O₃, eV": {"over_valence": 3.66, "under_conduction": 1.78}, "eV in a cell of twice the area": 0.48}}, {"charges": "0/−1", "calculated": "with carriers in a trap beside the site", "against In₀.₅Ga₀.₅As": {"under the valence edge": ["HSE06", "HISS", "TASK", "r²SCAN"]}, "in_HSE06": {"both_charges_can_be_the_lowest": false, "mass_weighted_distortion_angstrom_root_u": 18.8, "that without the shift of the whole In₀.₅Ga₀.₅As against the rest": 16.4, "note": "The two charges differ in their bonds, so the distortion and any relaxation energy include that rebonding, which may have a barrier.", "from the edges of In₀.₅Ga₀.₅As, eV": {"under_conduction": 1.14}, "from the edges of amorphous Al₂O₃, eV": {"over_valence": 2.66, "under_conduction": 2.78}, "eV in a cell of twice the area": -0.42}}], "agreement_of_the_functionals": {"formation_energies_of_one_sign": "3 of 3"}, "levels_in_a_second_code_eV": {"about": "Single points in VASP 6.6.1, at 600 eV in r²SCAN and 450 eV in HSE06, on the same structures, in the lowest of the spins tried and with no test of where the charge lies, with the same correction, and lined up with our DFT code's band edges by the middle of the clean cell's gap.", "r²SCAN": {"+1/0": 1.06, "+1/−1": 0.18}}, "run_times": ["r²SCAN relaxation in our DFT code, 25 runs (262 to 263 atoms): 150 to 1,655 s each on 16 vCPUs (AMD EPYC, Intel Xeon, Intel Xeon 6975P-C).", "search of the defect's forms with the learned potential PET-MAD, 2 runs (263 atoms): 446 to 464 s each on 16 vCPUs (AMD EPYC).", "r²SCAN single point with a search for lower states in our DFT code, 5 runs (262 to 263 atoms): 126 to 650 s each on 32 vCPUs (AMD EPYC, Intel Xeon).", "r²SCAN rough single points on the proposed forms in our DFT code, 8 runs (263 atoms): 155 to 281 s each on 16 vCPUs (AMD EPYC, Intel Xeon).", "r²SCAN relaxation in our DFT code, 5 runs (263 atoms): 241 to 900 s each on 32 vCPUs (AMD EPYC, AMD EPYC 9755, Intel Xeon).", "relaxations with a learned potential, and not DFT, 6 runs (263 atoms): 9 to 20 s each on one shared H100.", "HSE06 relaxation in our DFT code, 2 runs (262 to 524 atoms): 30 to 64 s each on one H200.", "HSE06 single point with a search for lower states in our DFT code (262 atoms): 59 s on one H200.", "HSE06 relaxation in our DFT code, 5 runs (263 atoms): 312 to 968 s each on 32 vCPUs (AMD EPYC, Intel Xeon).", "HSE06 single point with a search for lower states in our DFT code, 4 runs (263 atoms): 55 to 67 s each on one H100.", "HISS single point with a search for lower states in our DFT code, 4 runs (262 to 263 atoms): 70 to 89 s each on one H100.", "TASK single point with a search for lower states in our DFT code, 3 runs (263 atoms): 16 to 21 s each on one H100.", "TASK single point with a search for lower states in our DFT code (262 atoms): 118 s on 32 vCPUs (AMD EPYC).", "r²SCAN relaxation in our DFT code (262 atoms): 18 s on one H100.", "HSE06 relaxation in our DFT code, 3 runs (525 atoms): 80 to 121 s each on one H100."]}